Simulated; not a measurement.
{"material": "amorphous SiO₂/largely crystalline HfO₂ with an oxide layer of 50% Lu and 50% Pm", "family": "dipole layers between amorphous silica and largely crystalline hafnia", "design": {"dopant": "Lu", "codopant": "Pm", "share": 50}, "added_cations_1e14_per_cm2": {"Lu": 3.63, "Pm": 3.63}, "method": "Learned potentials made this structure. NEP89 quenched the two films, and PET-MAD relaxed them, and then, with every mass set to 25 u, melted the middle of the stack at 5000 K, held it at 3200 K for 4.5 ps, cooled it to 1400 K in 9 ps and then to 100 K, and relaxed it. r²SCAN in our DFT code at 500 eV (PAW, Γ point, dipole correction) then relaxed it for up to 12 steps, towards 0.12 eV/Å. Atoms tagged 0 stayed where the potentials put them, and those tagged 2 moved as one body. The undoped stacks' and crystalline oxides' values were calculated beforehand in our DFT code, with the same PAW files. A threshold shift is the vacuum step of a blank, which is the same stack with a layer of HfO₂, less this stack's. The learned potential is poor for open 4f shells, so it melted La in place of Pm, and only the DFT relaxation tells the two apart. There Pm is trivalent, with its 4f electrons held in the core, so their levels are left out of the gap.", "check_against_measurements": "This method missed its check: for six elements, differences between mean shifts were 0.32 V off, where 0.25 was allowed and predicting no change gives 0.44. That supports a large change's direction, and not its size. The other quantities are unchecked. No measured shift was compared for Lu. No measured shift was compared for Pm.", "limits": "There is no silicon channel, gate metal or fixed charge, and the layer was put at the interface by hand. The potentials have no explicit long-range electrostatics. PET-MAD's energies favour large dipoles more than r²SCAN's do, so it probably exaggerates differences between layers. The slab's free faces can set its gap. The melt's height is fixed by an assumed volume for each oxide, which the added thickness mostly repeats.", "note": "This is one small glass. Its step scatters from glass to glass by 0.6 to 1.2 V, depending on the layer, so only the mean of many is a prediction. A state's shares are as our DFT code divides it among the atoms, and another division would give other shares.", "caution": "Some of these results are doubtful; see the notes after them.", "zero_of_the_shifts": "The blank only adds HfO₂ to HfO₂, which should shift nothing, yet its vacuum step lies 0.26 ± 0.05 V from that of the stack with no layer, for an unknown cause. So the zero of these shifts is unsure by about that much, and those from the blank were mostly more negative than the measured ones.", "threshold_shift_of_all_cells_V": {"mean": -0.48, "standard_error": 0.073, "cells": 127, "mean_from_the_stack_with_no_layer": -0.215}, "r2SCAN": {"vacuum_step_hafnia_less_silica_eV": -1.608, "slab_gap_eV": 3.756, "highest_filled_state_shares": {"O": 0.94, "Si": 0.03, "Hf": 0.0, "Pm": 0.01, "Lu": 0.01}, "lowest_empty_state_shares": {"O": 0.4, "Si": 0.0, "Hf": 0.59, "Pm": 0.0, "Lu": 0.0}, "threshold_shift_V": -0.072, "largest_force_left_eV_per_angstrom": 0.074, "dopants": {"Lu": {"effective_coordination_number": 5.64, "oxygen_bond_angstrom": 2.232, "share_of_its_oxygens_on_Si": 0.35, "share_of_its_oxygens_on_Hf": 0.75}, "Pm": {"effective_coordination_number": 4.65, "oxygen_bond_angstrom": 2.301, "share_of_its_oxygens_on_Si": 0.73, "share_of_its_oxygens_on_Hf": 0.09}}, "Si_O_Si_bridges": 39, "oxygens_on_one_Si": 18, "O_O_bonds": 0}, "structure_from_the_learned_potentials": {"cell_angstrom": [10.5, 10.5, 29.0], "elements": "O O Si O O Si O Si Si O O O Si O O O O O O O O O O Si O O O O O Si Si O Si Si O O O O Si O O O O Si Si O Si Si Si O O Si Si O Si O O O Si O O O Si O Si O O Si O O O Si O O Hf O O O Hf O Hf O O O O O O Hf O O Hf O O O O O Hf O Hf O Hf O Hf O Hf Hf O Hf Hf Hf O Hf O O Hf O O Hf O Hf O Hf O O O O O O O O Hf Hf O Hf O O O O Hf O Hf O O O O Pm O Pm O O O Lu O Lu O Pm O Pm O Lu O O Lu O", "tags": "10111001000001111011110001100110010111100010001010000010110100100001101012122121121112211211112112221122221222212121212211221221111211122221121211111111111111111111", "positions_angstrom": [[6.728, 7.134, 11.161], [4.267, 9.809, 8.646], [3.207, 0.996, 11.722], [1.213, 4.387, 11.849], [2.271, 2.112, 12.425], [1.011, 0.326, 6.598], [6.202, 9.382, 6.725], [8.282, 6.011, 16.373], [4.406, 6.244, 7.067], [1.91, 1.123, 5.497], [3.037, 5.492, 7.458], [6.726, 3.792, 5.038], [10.164, 8.204, 6.486], [2.13, 8.93, 10.005], [8.315, 9.408, 18.297], [2.763, 10.035, 12.27], [9.735, 4.246, 10.158], [7.624, 4.59, 7.456], [2.832, 0.971, 10.105], [8.947, 7.63, 13.254], [4.749, 1.312, 11.948], [9.292, 10.175, 13.733], [8.337, 10.475, 7.716], [10.288, 6.881, 9.027], [7.386, 8.302, 8.764], [1.784, 3.91, 9.194], [8.326, 9.274, 11.279], [5.408, 3.419, 7.319], [9.9, 5.67, 8.021], [9.662, 0.802, 14.865], [9.366, 9.01, 12.57], [10.489, 1.35, 7.304], [3.357, 1.663, 6.024], [1.929, 8.792, 11.638], [8.288, 2.269, 6.384], [0.984, 6.233, 9.918], [2.534, 7.394, 12.054], [0.36, 9.008, 11.968], [7.794, 8.019, 10.34], [9.252, 4.658, 5.534], [2.946, 2.609, 7.305], [0.332, 9.541, 5.872], [8.698, 2.062, 14.543], [2.288, 4.052, 7.633], [7.985, 3.82, 6.065], [8.599, 2.178, 9.02], [8.38, 3.324, 10.138], [4.647, 9.438, 7.104], [2.762, 10.156, 9.18], [0.233, 6.815, 5.851], [1.908, 10.267, 7.823], [6.268, 4.406, 8.309], [8.918, 1.454, 7.622], [4.84, 5.424, 5.701], [2.175, 3.625, 12.987], [10.433, 8.205, 8.1], [6.206, 0.65, 16.498], [6.855, 3.999, 9.757], [7.622, 9.087, 7.379], [9.124, 7.069, 10.146], [4.16, 0.255, 6.251], [5.475, 5.844, 8.276], [0.825, 4.638, 10.297], [4.175, 7.852, 6.857], [10.364, 5.351, 6.489], [8.543, 8.26, 6.326], [1.026, 4.237, 6.632], [4.082, 8.146, 15.288], [5.499, 8.037, 16.154], [4.233, 2.712, 5.107], [9.091, 4.576, 16.431], [5.255, 3.833, 5.723], [3.554, 9.608, 14.962], [6.677, 0.705, 23.902], [7.138, 2.411, 19.896], [6.68, 4.204, 23.912], [1.426, 0.703, 23.903], [5.667, 0.723, 20.185], [2.722, 9.445, 23.534], [0.988, 1.279, 17.86], [6.733, 5.944, 19.819], [9.447, 2.452, 22.143], [5.772, 9.441, 18.279], [9.002, 0.326, 16.351], [3.158, 9.84, 18.486], [9.119, 7.704, 23.955], [6.725, 5.951, 21.95], [4.348, 3.967, 18.639], [0.405, 9.204, 18.2], [6.722, 9.454, 21.945], [1.495, 5.935, 19.895], [0.547, 0.674, 20.217], [2.717, 7.496, 19.63], [5.258, 5.79, 18.328], [6.726, 2.461, 21.948], [3.01, 7.703, 16.498], [9.546, 4.329, 18.426], [1.474, 5.949, 21.95], [2.724, 2.448, 23.536], [6.678, 7.706, 23.904], [6.953, 9.452, 19.908], [0.25, 4.133, 20.284], [7.973, 9.451, 23.529], [4.194, 9.447, 22.143], [0.06, 0.702, 22.429], [7.974, 2.45, 23.533], [8.922, 7.527, 16.481], [7.974, 5.951, 23.536], [2.723, 5.946, 23.538], [0.059, 7.701, 22.43], [3.867, 7.698, 23.961], [4.733, 0.777, 17.991], [3.872, 4.197, 23.962], [8.743, 2.394, 18.238], [5.308, 7.699, 22.433], [0.273, 7.763, 20.325], [4.196, 5.949, 22.15], [9.663, 0.523, 18.416], [1.426, 7.698, 23.906], [0.063, 4.202, 22.433], [0.931, 3.619, 17.907], [1.682, 9.281, 19.79], [9.118, 0.699, 23.954], [9.445, 9.453, 22.137], [3.308, 1.246, 16.564], [3.866, 0.693, 23.956], [1.476, 2.458, 21.949], [6.028, 3.098, 15.098], [5.595, 4.158, 20.348], [6.123, 4.867, 12.88], [1.88, 2.672, 16.312], [5.313, 4.201, 22.437], [2.786, 4.446, 19.788], [1.556, 2.515, 19.603], [0.75, 0.946, 15.227], [4.199, 2.451, 22.149], [1.472, 9.449, 21.947], [9.122, 4.2, 23.956], [5.308, 0.699, 22.431], [5.565, 7.702, 20.284], [9.443, 7.686, 18.563], [1.429, 4.201, 23.911], [8.076, 4.258, 19.906], [9.446, 5.951, 22.146], [7.238, 5.889, 15.192], [6.39, 2.388, 12.962], [3.467, 3.94, 16.826], [4.451, 6.328, 11.865], [7.964, 5.984, 18.064], [5.935, 2.603, 18.221], [8.174, 2.995, 11.674], [2.069, 9.974, 16.393], [0.162, 6.082, 18.388], [4.357, 7.804, 18.222], [8.253, 0.674, 20.022], [4.94, 5.036, 15.108], [1.634, 3.556, 14.526], [8.139, 5.646, 12.72], [3.586, 4.402, 13.021], [7.501, 2.333, 16.299], [3.437, 2.095, 19.123], [4.35, 7.095, 14.082], [7.191, 9.295, 16.445], [8.069, 7.601, 20.034]]}, "structure_after_r2SCAN": {"cell_angstrom": [10.5, 10.5, 29.0], "elements": "O O Si O O Si O Si Si O O O Si O O O O O O O O O O Si O O O O O Si Si O Si Si O O O O Si O O O O Si Si O Si Si Si O O Si Si O Si O O O Si O O O Si O Si O O Si O O O Si O O Hf O O O Hf O Hf O O O O O O Hf O O Hf O O O O O Hf O Hf O Hf O Hf O Hf Hf O Hf Hf Hf O Hf O O Hf O O Hf O Hf O Hf O O O O O O O O Hf Hf O Hf O O O O Hf O Hf O O O O Pm O Pm O O O Lu O Lu O Pm O Pm O Lu O O Lu O", "tags": "10111001000001111011110001100110010111100010001010000010110100100001101012122121121112211211112112221122221222212121212211221221111211122221121211111111111111111111", "positions_angstrom": [[6.698, 6.985, 11.085], [4.267, 9.809, 8.646], [3.177, 0.976, 11.686], [1.187, 4.414, 11.822], [2.276, 2.143, 12.34], [1.011, 0.326, 6.598], [6.202, 9.382, 6.725], [8.425, 5.768, 16.078], [4.406, 6.244, 7.067], [1.91, 1.123, 5.497], [3.037, 5.492, 7.458], [6.726, 3.792, 5.038], [10.164, 8.204, 6.486], [2.158, 8.892, 9.963], [8.511, 9.185, 18.004], [2.625, 10.055, 12.243], [9.738, 4.266, 10.122], [7.624, 4.59, 7.456], [2.818, 0.964, 10.073], [8.941, 7.413, 13.14], [4.728, 1.241, 11.917], [9.348, 9.92, 13.658], [8.337, 10.475, 7.716], [10.288, 6.881, 9.027], [7.386, 8.302, 8.764], [1.798, 3.916, 9.197], [8.296, 9.156, 11.262], [5.408, 3.419, 7.319], [9.9, 5.67, 8.021], [9.818, 0.631, 14.641], [9.387, 8.785, 12.478], [10.489, 1.35, 7.304], [3.357, 1.663, 6.024], [1.964, 8.721, 11.586], [8.288, 2.269, 6.384], [0.996, 6.25, 9.902], [2.666, 7.377, 12.008], [0.366, 8.776, 11.854], [7.762, 7.924, 10.31], [9.252, 4.658, 5.534], [2.946, 2.609, 7.305], [0.332, 9.541, 5.872], [8.849, 1.872, 14.281], [2.288, 4.052, 7.633], [7.985, 3.82, 6.065], [8.599, 2.178, 9.02], [8.4, 3.336, 10.111], [4.647, 9.438, 7.104], [2.762, 10.142, 9.169], [0.233, 6.815, 5.851], [1.908, 10.267, 7.823], [6.268, 4.406, 8.309], [8.918, 1.454, 7.622], [4.84, 5.424, 5.701], [2.131, 3.633, 12.937], [10.433, 8.205, 8.1], [6.406, 0.441, 16.198], [6.865, 3.992, 9.75], [7.622, 9.087, 7.379], [9.094, 6.988, 10.121], [4.16, 0.255, 6.251], [5.475, 5.844, 8.276], [0.824, 4.659, 10.273], [4.175, 7.852, 6.857], [10.364, 5.351, 6.489], [8.543, 8.26, 6.326], [1.026, 4.237, 6.632], [4.331, 7.953, 15.018], [5.724, 7.828, 15.907], [4.233, 2.712, 5.107], [9.205, 4.317, 16.159], [5.255, 3.833, 5.723], [3.826, 9.419, 14.694], [6.87, 0.465, 23.594], [7.31, 2.183, 19.596], [6.874, 3.964, 23.604], [1.619, 0.463, 23.595], [5.847, 0.504, 19.9], [2.915, 9.205, 23.226], [1.179, 1.058, 17.593], [6.907, 5.714, 19.508], [9.64, 2.212, 21.835], [5.964, 9.239, 17.985], [9.2, 0.188, 16.138], [3.342, 9.615, 18.172], [9.312, 7.464, 23.647], [6.918, 5.711, 21.642], [4.524, 3.75, 18.322], [0.594, 8.974, 17.879], [6.915, 9.214, 21.637], [1.67, 5.708, 19.584], [0.728, 0.43, 19.928], [2.884, 7.262, 19.29], [5.439, 5.559, 17.998], [6.92, 2.221, 21.64], [3.231, 7.468, 16.172], [9.706, 4.103, 18.151], [1.667, 5.709, 21.642], [2.917, 2.208, 23.228], [6.871, 7.466, 23.596], [7.139, 9.229, 19.599], [0.426, 3.905, 19.991], [8.167, 9.211, 23.221], [4.387, 9.207, 21.835], [0.253, 0.462, 22.121], [8.168, 2.21, 23.225], [9.092, 7.272, 16.177], [8.168, 5.711, 23.228], [2.916, 5.706, 23.23], [0.252, 7.461, 22.122], [4.06, 7.458, 23.653], [4.911, 0.559, 17.656], [4.065, 3.957, 23.654], [8.91, 2.178, 17.994], [5.501, 7.459, 22.125], [0.45, 7.537, 20.016], [4.39, 5.709, 21.842], [9.846, 0.31, 18.144], [1.619, 7.458, 23.598], [0.256, 3.962, 22.125], [1.086, 3.396, 17.634], [1.863, 9.046, 19.464], [9.312, 0.459, 23.646], [9.639, 9.213, 21.829], [3.488, 1.035, 16.259], [4.06, 0.453, 23.648], [1.67, 2.218, 21.641], [6.15, 2.941, 14.897], [5.762, 3.926, 20.039], [6.04, 4.618, 12.685], [2.038, 2.481, 16.07], [5.506, 3.961, 22.129], [2.955, 4.223, 19.457], [1.746, 2.282, 19.315], [0.919, 0.741, 14.944], [4.392, 2.211, 21.841], [1.666, 9.21, 21.639], [9.315, 3.96, 23.648], [5.501, 0.459, 22.123], [5.737, 7.468, 19.976], [9.621, 7.461, 18.25], [1.623, 3.961, 23.603], [8.245, 4.047, 19.63], [9.64, 5.712, 21.838], [7.361, 5.635, 14.907], [6.407, 2.315, 12.802], [3.638, 3.752, 16.509], [4.48, 6.184, 11.756], [8.121, 5.761, 17.766], [6.105, 2.38, 17.922], [8.211, 3.047, 11.657], [2.27, 9.765, 16.067], [0.326, 5.847, 18.091], [4.557, 7.589, 17.928], [8.426, 0.439, 19.742], [5.052, 4.862, 14.869], [1.53, 3.481, 14.435], [8.044, 5.512, 12.528], [3.523, 4.432, 13.039], [7.667, 2.175, 16.037], [3.613, 1.878, 18.804], [4.668, 6.927, 13.82], [7.413, 9.103, 16.118], [8.247, 7.367, 19.726]]}, "notes_on_the_results": {"known_limit": "Where our DFT code holds a lanthanide's 4f shell in the core, it uses pslibrary's PAW files with an added f projector. That projector was set by agreement with VASP, so a repeat in VASP isn't wholly independent. "}, "run_times": ["melt and quench of 2 cells with the learned potential PET-MAD, 64 runs (164 atoms): 2,799 to 5,466 s each on 4 vCPUs (AMD EPYC, Intel Xeon).", "r²SCAN relaxation in our DFT code, 128 runs (164 atoms): 192 to 1,588 s each on 16 vCPUs (AMD EPYC, Intel Xeon).", "HSE06 single point in our DFT code, 4 runs (164 atoms): 889 to 1,066 s each on 16 vCPUs (Intel Xeon)."]}